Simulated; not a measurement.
{"formula": "CaZrSi2O7", "space_group": "C2", "property": "point defect", "of": {"defect": "interstitial H"}, "method": {"name": "r²SCAN supercell at one k-point, searched from several starting structures in PBEsol, corrected for its size, and set against HSE06's band edges", "program": "VASP 6.6.1, with our DFT code for the band edges and the permittivity, and pydefect 0.10.1 for the correction", "known_error": "Hydrogen's levels were 0.07 eV from measured ones on average in eight semiconductors, though in wide gaps it came out deep where a shallow state is also seen; formation energies were 0.5 eV off for Schottky and Frenkel pairs, nearly all in halides, and a like calculation of neutral oxygen vacancies was 0.8 eV off."}, "notes": ["Charges from +1 to −3 were calculated, in a supercell of 88 atoms whose images lie 10.5 Å apart. There, at one mean-value k-point, away from Γ, VASP relaxed 16 defect structures with PBEsol, and then, with r²SCAN, the best at each charge that the defect held. A relaxation stops, often at its first step in the second functional, once it is predicted to gain under 4 meV more in the first or 8 meV in the second, and that gain is counted. One that runs out of steps may have up to 50 meV left. The size correction (after Kumagai and Oba) uses a static permittivity of 8.8 to 15.3 by axis.", "A charge more negative than −1 would be unusual for this defect, and isn't counted. Its last electrons may be trapped on the host's atoms beside it. Whether a charge more negative than −1 is stable isn't known, since that turns on an energy that this method can't give.", "Only its likeliest places were calculated, so a lower one may have been missed. Only the nearest neighbours are listed, so longer bonds may be left out. HSE06 often makes so wide a gap too narrow, by a few tenths of an eV or, in the widest, by over 2 eV, so levels may lie further from one edge or both than is given, and one just inside the true gap may be missed. The edges' error also passes into the formation energies of charged states, and of those with a shallow or localised carrier.", "The remaining notes are on the crystal's structure and ground state.", "The gap in r²SCAN is typically 20 to 30% too narrow, by our tests."], "caution": "Some of these results are doubtful; see the notes after them.", "values": {"host_band_gap_eV": 6.59, "stable_charges": [1, -1], "further_charges_may_be_stable": true, "transition_levels": [{"charges": "+1/-1", "above_valence_band_eV": 4.55, "below_conduction_band_eV": 2.04}], "formation_energy_with_fermi_level_at_valence_band_top_eV": {"+1": -2.32, "-1": 6.79}, "formation_energy_with_fermi_level_in_mid_gap_eV": 0.98, "growth_for_these_energies": {"favours_the_defect": "most", "chemical_potentials_from_elements_at_0_K_eV": {"H": -0.71}, "in_equilibrium_with": ["H₂ gas at 1000 K and 1 bar"]}}, "structure": {"cell": {"a": 6.855, "b": 8.675, "c": 4.69, "beta": 101.52}, "sites": [["Ca", "2a", 0, 0, 0], ["Zr", "2a", 0, 0.6084, 0], ["Si", "4c", 0.2132, 0.2858, 0.4186], ["O", "2b", 0, 0.2338, 0.5], ["O", "4c", 0.1247, 0.7929, 0.2802], ["O", "4c", 0.1909, 0.4469, 0.2366], ["O", "4c", 0.235, 0.6464, 0.7872]], "relaxed_in": "r²SCAN", "starting_structure": "a measured one from the Crystallography Open Database"}, "ground_state": {"method": "r²SCAN", "program": "our DFT code", "energy_above_hull_meV_per_atom": 9, "magnetic_order": "none"}, "notes_on_the_results": {"notes": ["Aligned by the mean electrostatic potential, HSE06's valence-band top lies 0.82 eV below r²SCAN's, and its conduction-band bottom 0.42 eV above r²SCAN's, whose gap is 5.36 eV with the supercell's settings. Unless it is said below, a deep level stays put while those edges move, so its depth changes by that edge's shift.", "The level (+1/−1) takes more than one electron at once (negative U), and there the charge 0 lies 1.18 eV higher.", "At a charge of +1, it has 1 O at 1.07 Å. At a charge of −1, it has 1 Si at 1.67 Å and 1 Zr at 2.22 Å. At a charge of −2, with one unpaired electron and 87% of the atoms' spin on two Zr, it has 1 Si at 1.67 Å and 1 Zr at 2.18 Å.", "These numbers aren't settled, and are only for information. With the Fermi level at the valence-band top, the formation energy came out at 13.28 eV at a charge of −2 and 21.09 eV at −3. Counted from the valence-band top, the runs put the level (−1/−2) at 6.50 eV.", "With the Fermi level at the valence-band top, the formation energy is 3.41 eV at a charge of 0. By these runs that charge is never stable.", "H₂ is taken as no richer than at 1000 K and 1 bar, and all else is at 0 K. Steam and hydrogen's other gaseous compounds are counted only as solids at 0 K, so in a crystal that hydrogen reduces easily the true formation energy is higher. With the Fermi level less than 2.32 eV above the valence-band top its energy is below zero, so it would form until it had pushed the Fermi level back."]}, "run_times": {"this_property": ["Our DFT code, r²SCAN single point (11 atoms, 75 k-points): 9 s on 4 vCPUs (AMD EPYC).", "Our DFT code, HSE06 single point with band energies (11 atoms, 36 k-points, bands at 3 k-points): 34 s on 16 vCPUs (AMD EPYC).", "Our DFT code, r²SCAN single point with band energies (11 atoms, 144 k-points, bands at 4 k-points): 11 s on 4 vCPUs (AMD EPYC).", "Our DFT code, r²SCAN DFPT Γ-point phonons, permittivity and Born charges with their ground state (11 atoms, 75 k-points, further k-points of its own for the field's response): 24 s on 16 vCPUs (AMD EPYC).", "pydefect, finite-size charge corrections, 18 runs: 2 to 3 s each on 4 vCPUs (AMD EPYC), summing to 37 s.", "Its runs, timed or not, include those on the perfect crystal, and any on an element, but not those behind its hull of competing phases."]}}